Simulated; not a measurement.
{"material": "amorphous SiO₂/largely crystalline HfO₂ with an oxide layer of 75% Ti and 25% Be", "family": "dipole layers between amorphous silica and largely crystalline hafnia", "design": {"dopant": "Ti", "codopant": "Be", "share": 25}, "added_cations_1e14_per_cm2": {"Be": 1.81, "Ti": 5.44}, "method": "Learned potentials made this structure. NEP89 quenched the two films, and PET-MAD relaxed them, and then, with every mass set to 25 u, melted the middle of the stack at 5000 K, held it at 3200 K for 4.5 ps, cooled it to 1400 K in 9 ps and then to 100 K, and relaxed it. r²SCAN at 500 eV (PAW, Γ point, dipole correction) then relaxed it for up to 12 steps, towards 0.12 eV/Å. Atoms tagged 0 stayed where the potentials put them, and those tagged 2 moved as one body. The undoped stacks' and crystalline oxides' values were calculated beforehand in the DFT code, with the same PAW files. A threshold shift is the vacuum step of a blank, which is the same stack with a layer of HfO₂, less this stack's.", "check_against_measurements": "This method missed its check: for six elements, differences between mean shifts were 0.32 V off, where 0.25 was allowed and predicting no change gives 0.44. That supports a large change's direction, and not its size. The other quantities are unchecked. No measured shift was compared for Be. Measured with Ti alone, in other stacks: about +0.25 V for 1 nm of its oxide (Maeng et al., Applied Physics Letters 96, 082905, 2010).", "limits": "There is no silicon channel, gate metal or fixed charge, and the layer was put at the interface by hand. The potentials have no explicit long-range electrostatics. PET-MAD's energies favour large dipoles more than r²SCAN's do, so it probably exaggerates differences between layers. The slab's free faces can set its gap. The melt's height is fixed by an assumed volume for each oxide, which the added thickness mostly repeats.", "note": "This is one small glass. Its step scatters from glass to glass by 0.6 to 1.2 V, depending on the layer, so only the mean of many is a prediction. A state's shares are as the DFT code divides it among the atoms, and another division would give other shares.", "zero_of_the_shifts": "The blank only adds HfO₂ to HfO₂, which should shift nothing, yet its vacuum step lies 0.26 ± 0.05 V from that of the stack with no layer, for an unknown cause. So the zero of these shifts is unsure by about that much, and those from the blank were mostly more negative than the measured ones. This layer's mean shift is negative from the blank and positive from the stack with no layer, so the calculation doesn't show which way it moves a threshold.", "threshold_shift_of_all_cells_V": {"mean": -0.066, "standard_error": 0.066, "cells": 126, "mean_from_the_stack_with_no_layer": 0.199}, "r2SCAN": {"vacuum_step_hafnia_less_silica_eV": -1.39, "slab_gap_eV": 3.355, "highest_filled_state_shares": {"O": 0.92, "Si": 0.08, "Hf": 0.0, "Ti": 0.0, "Be": 0.0}, "lowest_empty_state_shares": {"O": 0.21, "Si": 0.0, "Hf": 0.04, "Ti": 0.75, "Be": 0.0}, "threshold_shift_V": 0.642, "largest_force_left_eV_per_angstrom": 0.1, "dopants": {"Be": {"effective_coordination_number": 3.35, "oxygen_bond_angstrom": 1.614, "share_of_its_oxygens_on_Si": 0.14, "share_of_its_oxygens_on_Hf": 0.71}, "Ti": {"effective_coordination_number": 4.26, "oxygen_bond_angstrom": 1.865, "share_of_its_oxygens_on_Si": 0.33, "share_of_its_oxygens_on_Hf": 0.48}}, "Si_O_Si_bridges": 41, "oxygens_on_one_Si": 14, "O_O_bonds": 0}, "structure_from_the_learned_potentials": {"cell_angstrom": [10.5, 10.5, 28.0], "elements": "O Si Si O Si Si O O O O O O O O Si Si O Si O O Si O Si O O O O O O O O O Si Si Si Si O Si O O O O O O O O O Si Si Si O O Si O Si Si Si O O Si O Si O O O O O O O O Si O O O O Hf O Hf Hf O O Hf O O Hf O O O O O O O O O Hf O O O O Hf Hf O Hf Hf Hf O O Hf O Hf O O Hf Hf Hf O Hf O Hf Hf O Hf O O O O O O O O O O O O Hf O O Hf O O Hf Hf O O O Ti O Ti O Be O Ti Ti O O O Be O O Ti O O Ti O O O", "tags": "0011110101001001111010101000011110000011100111111000010001011110000010012121122121112112222211121212122112222122222112121111111221211112222112121111111111111111111111", "positions_angstrom": [[3.792, 8.636, 7.425], [7.759, 6.128, 5.692], [9.484, 1.267, 9.222], [3.44, 1.873, 13.535], [10.412, 8.838, 8.702], [2.259, 9.404, 10.697], [2.529, 9.743, 5.496], [4.167, 4.843, 9.57], [0.84, 8.974, 7.299], [9.638, 7.403, 8.711], [9.82, 1.981, 7.828], [0.315, 0.647, 5.808], [7.147, 8.556, 15.138], [5.934, 2.507, 5.402], [5.158, 8.145, 8.166], [4.096, 3.366, 13.584], [8.914, 4.156, 11.868], [3.182, 1.004, 8.855], [4.727, 6.118, 15.029], [5.305, 6.587, 7.784], [1.525, 1.622, 11.098], [7.894, 6.068, 7.303], [5.018, 4.745, 10.957], [7.062, 10.428, 5.356], [8.379, 2.3, 9.923], [6.581, 5.103, 5.244], [7.075, 1.338, 7.554], [5.059, 8.904, 5.119], [7.426, 7.683, 5.283], [5.224, 8.272, 9.773], [3.109, 8.187, 11.339], [6.331, 0.428, 10.123], [8.103, 3.814, 10.489], [0.003, 4.905, 5.831], [1.467, 10.311, 6.581], [2.9, 5.617, 5.625], [6.392, 8.9, 7.424], [5.436, 4.038, 5.709], [4.174, 3.925, 12.057], [5.092, 6.28, 11.435], [0.214, 1.331, 10.225], [0.161, 3.307, 5.678], [8.515, 2.015, 5.505], [6.501, 4.091, 10.694], [1.914, 0.142, 11.727], [0.924, 8.842, 9.98], [2.689, 2.051, 10.005], [8.574, 0.95, 14.602], [6.07, 0.984, 8.744], [7.073, 1.446, 5.935], [10.377, 5.223, 7.43], [4.625, 1.343, 8.133], [3.629, 8.592, 5.789], [8.698, 4.935, 9.48], [6.535, 8.962, 5.785], [9.963, 1.967, 6.208], [4.356, 5.309, 8.049], [1.109, 2.756, 12.165], [9.2, 5.596, 5.11], [3.614, 5.128, 15.942], [3.239, 10.075, 9.593], [4.71, 7.841, 11.268], [9.38, 10.138, 8.871], [1.372, 5.433, 5.157], [4.016, 4.548, 5.038], [2.956, 5.472, 7.25], [5.168, 4.098, 7.324], [2.117, 0.875, 7.654], [9.266, 1.952, 13.524], [3.246, 7.139, 5.217], [9.157, 5.873, 8.283], [5.614, 3.413, 14.179], [4.42, 7.42, 22.962], [6.105, 6.744, 17.235], [0.923, 10.235, 22.917], [4.399, 7.888, 17.538], [4.232, 8.886, 19.306], [0.922, 3.615, 21.427], [4.423, 8.866, 21.44], [0.451, 4.677, 14.172], [6.174, 5.03, 20.946], [2.483, 5.429, 18.792], [6.74, 6.236, 13.738], [9.931, 1.748, 18.286], [4.422, 3.614, 21.429], [6.142, 9.357, 17.486], [2.973, 6.387, 16.812], [6.174, 10.28, 20.956], [0.921, 4.98, 22.902], [7.92, 10.234, 22.917], [7.924, 4.981, 22.902], [2.672, 5.028, 20.946], [8.0, 3.809, 19.318], [9.672, 9.225, 17.092], [2.811, 10.299, 18.926], [7.92, 2.176, 22.958], [8.484, 4.713, 14.524], [7.92, 7.421, 22.961], [9.165, 7.079, 13.449], [6.171, 6.276, 22.532], [6.442, 4.813, 15.25], [4.42, 2.174, 22.96], [0.922, 8.868, 21.442], [0.882, 2.799, 17.385], [7.925, 2.42, 17.68], [2.673, 2.5, 21.145], [9.672, 7.754, 21.151], [7.922, 8.867, 21.441], [9.671, 10.28, 20.96], [6.17, 5.185, 18.667], [6.171, 7.753, 21.149], [2.671, 10.281, 20.958], [9.671, 6.275, 22.532], [9.67, 1.033, 22.541], [2.672, 6.276, 22.532], [0.886, 9.634, 19.312], [9.695, 5.325, 18.904], [0.922, 2.176, 22.957], [9.515, 10.353, 18.889], [6.171, 1.029, 22.539], [3.156, 4.232, 14.639], [5.765, 0.006, 15.861], [0.809, 6.493, 18.798], [2.347, 1.6, 18.134], [2.596, 4.035, 17.225], [4.621, 8.77, 15.47], [8.69, 6.821, 16.182], [9.671, 2.501, 21.147], [4.426, 10.232, 22.914], [2.552, 8.966, 17.367], [4.423, 4.98, 22.902], [4.343, 6.295, 18.952], [10.142, 4.505, 16.987], [4.668, 0.936, 19.019], [7.709, 7.984, 17.56], [9.673, 5.028, 20.945], [6.17, 2.501, 21.146], [7.92, 3.616, 21.428], [2.672, 7.754, 21.15], [4.648, 3.716, 19.244], [4.261, 2.446, 17.701], [2.672, 1.031, 22.54], [8.153, 8.915, 19.314], [0.922, 7.421, 22.961], [8.784, 1.674, 16.034], [10.14, 3.435, 13.06], [1.575, 9.914, 15.064], [5.628, 7.7, 14.273], [9.316, 9.998, 14.394], [6.132, 0.501, 19.483], [3.898, 0.962, 16.044], [9.959, 5.542, 15.408], [9.009, 8.238, 14.769], [6.977, 0.686, 14.476], [0.417, 7.401, 15.425], [7.977, 6.378, 18.863], [8.189, 5.89, 13.46], [4.89, 4.341, 16.703], [5.34, 8.468, 12.636], [2.474, 1.022, 14.862], [6.094, 1.786, 16.976], [7.268, 4.274, 17.053], [0.973, 8.828, 16.351], [1.277, 2.118, 15.544], [0.91, 3.919, 19.266], [7.574, 0.923, 18.996]]}, "structure_after_r2SCAN": {"cell_angstrom": [10.5, 10.5, 28.0], "elements": "O Si Si O Si Si O O O O O O O O Si Si O Si O O Si O Si O O O O O O O O O Si Si Si Si O Si O O O O O O O O O Si Si Si O O Si O Si Si Si O O Si O Si O O O O O O O O Si O O O O Hf O Hf Hf O O Hf O O Hf O O O O O O O O O Hf O O O O Hf Hf O Hf Hf Hf O O Hf O Hf O O Hf Hf Hf O Hf O Hf Hf O Hf O O O O O O O O O O O O Hf O O Hf O O Hf Hf O O O Ti O Ti O Be O Ti Ti O O O Be O O Ti O O Ti O O O", "tags": "0011110101001001111010101000011110000011100111111000010001011110000010012121122121112112222211121212122112222122222112121111111221211112222112121111111111111111111111", "positions_angstrom": [[3.792, 8.636, 7.425], [7.759, 6.128, 5.692], [9.544, 1.242, 9.224], [3.807, 1.562, 13.332], [10.444, 8.817, 8.716], [2.319, 9.361, 10.698], [2.529, 9.743, 5.496], [4.171, 4.829, 9.56], [0.84, 8.974, 7.299], [9.644, 7.397, 8.716], [9.82, 1.981, 7.828], [0.315, 0.647, 5.808], [7.592, 8.16, 14.838], [5.934, 2.507, 5.402], [5.158, 8.145, 8.166], [4.442, 3.056, 13.425], [8.921, 4.178, 11.903], [3.198, 0.968, 8.838], [5.194, 5.741, 14.872], [5.305, 6.587, 7.784], [1.608, 1.571, 11.053], [7.894, 6.068, 7.303], [5.072, 4.686, 10.906], [7.062, 10.428, 5.356], [8.493, 2.288, 9.985], [6.581, 5.103, 5.244], [7.075, 1.338, 7.554], [5.059, 8.904, 5.119], [7.426, 7.683, 5.283], [5.266, 8.229, 9.771], [3.217, 8.206, 11.396], [6.362, 0.457, 10.119], [8.163, 3.807, 10.482], [0.003, 4.905, 5.831], [1.467, 10.311, 6.581], [2.9, 5.617, 5.625], [6.392, 8.9, 7.424], [5.436, 4.038, 5.709], [4.342, 3.731, 11.957], [5.065, 6.198, 11.464], [0.328, 1.258, 10.15], [0.161, 3.307, 5.678], [8.515, 2.015, 5.505], [6.563, 4.09, 10.587], [1.964, 0.1, 11.721], [0.988, 8.777, 9.976], [2.774, 2.019, 9.991], [8.969, 0.516, 14.336], [6.069, 0.995, 8.741], [7.073, 1.446, 5.935], [10.377, 5.223, 7.43], [4.625, 1.343, 8.133], [3.629, 8.592, 5.789], [8.772, 4.926, 9.492], [6.535, 8.962, 5.785], [9.963, 1.967, 6.208], [4.356, 5.309, 8.049], [1.218, 2.747, 12.053], [9.2, 5.596, 5.11], [4.081, 4.757, 15.801], [3.267, 10.034, 9.565], [4.798, 7.786, 11.27], [9.413, 10.116, 8.886], [1.372, 5.433, 5.157], [4.016, 4.548, 5.038], [2.956, 5.472, 7.25], [5.168, 4.098, 7.324], [2.117, 0.875, 7.654], [9.544, 1.643, 13.304], [3.246, 7.139, 5.217], [9.157, 5.873, 8.283], [5.994, 3.102, 13.936], [4.982, 7.034, 22.763], [6.636, 6.356, 17.046], [1.485, 9.849, 22.718], [4.923, 7.495, 17.342], [4.784, 8.504, 19.102], [1.484, 3.229, 21.228], [4.985, 8.48, 21.241], [0.883, 4.268, 14.09], [6.737, 4.644, 20.746], [3.004, 5.061, 18.629], [7.174, 5.846, 13.488], [10.454, 1.356, 18.033], [4.984, 3.228, 21.23], [6.691, 8.977, 17.262], [3.456, 6.026, 16.662], [6.736, 9.894, 20.756], [1.484, 4.594, 22.703], [8.482, 9.848, 22.717], [8.486, 4.595, 22.703], [3.235, 4.642, 20.747], [8.569, 3.417, 19.105], [10.23, 8.82, 16.906], [3.353, 9.913, 18.723], [8.482, 1.79, 22.759], [8.953, 4.31, 14.363], [8.482, 7.035, 22.761], [9.611, 6.625, 13.22], [6.733, 5.89, 22.333], [6.894, 4.447, 15.038], [4.982, 1.788, 22.761], [1.484, 8.482, 21.243], [1.427, 2.43, 17.221], [8.435, 2.005, 17.446], [3.235, 2.114, 20.946], [10.234, 7.368, 20.951], [8.484, 8.481, 21.242], [10.233, 9.894, 20.761], [6.711, 4.792, 18.462], [6.733, 7.367, 20.95], [3.234, 9.895, 20.758], [10.233, 5.889, 22.333], [10.232, 0.647, 22.342], [3.234, 5.89, 22.333], [1.436, 9.251, 19.122], [10.212, 4.927, 18.724], [1.484, 1.79, 22.757], [10.068, 9.967, 18.684], [6.734, 0.643, 22.34], [3.55, 3.887, 14.527], [6.23, -0.388, 15.648], [1.325, 6.108, 18.615], [2.884, 1.227, 17.958], [3.122, 3.676, 17.062], [5.103, 8.346, 15.32], [9.139, 6.478, 15.944], [10.233, 2.115, 20.947], [4.988, 9.846, 22.715], [3.085, 8.603, 17.165], [4.985, 4.594, 22.703], [4.882, 5.893, 18.761], [10.638, 4.117, 16.82], [5.218, 0.54, 18.808], [8.235, 7.607, 17.376], [10.235, 4.642, 20.745], [6.732, 2.115, 20.946], [8.483, 3.23, 21.228], [3.235, 7.368, 20.951], [5.219, 3.309, 19.045], [4.792, 2.057, 17.508], [3.234, 0.645, 22.34], [8.704, 8.541, 19.117], [1.484, 7.035, 22.762], [9.198, 1.141, 15.813], [10.252, 3.258, 13.033], [2.019, 9.498, 14.867], [6.058, 7.312, 14.046], [9.742, 9.598, 14.066], [6.675, 0.087, 19.272], [4.363, 0.559, 15.821], [10.442, 5.202, 15.272], [9.437, 7.828, 14.472], [7.372, 0.27, 14.205], [0.91, 6.962, 15.234], [8.516, 5.996, 18.658], [8.607, 5.399, 13.069], [5.387, 3.965, 16.503], [5.621, 8.328, 12.561], [2.923, 0.623, 14.656], [6.586, 1.393, 16.738], [7.758, 3.863, 16.841], [1.493, 8.398, 16.157], [1.756, 1.702, 15.393], [1.461, 3.535, 19.085], [8.103, 0.537, 18.778]]}, "run_times": ["melt and quench of 2 cells with the learned potential PET-MAD, 64 runs (166 atoms): 2,324 to 5,666 s each on 4 vCPUs (AMD EPYC, Intel Xeon).", "r²SCAN relaxation, 128 runs (166 atoms): 115 to 806 s each on 16 vCPUs (AMD EPYC, Intel Xeon).", "HSE06 single point, 4 runs (166 atoms): 637 to 804 s each on 16 vCPUs (AMD EPYC, Intel Xeon)."]}